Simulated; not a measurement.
{"series": "CH3C(CH2)CH3* → CH3C(CH)CH3* + H*, on the clean faces of conductors", "what_changes": "the face", "about": "These values are gathered from the members' own records, and the series may have further members that aren't given here. A pair of members is compared in the methods that have both. The methods disagree on it if two put it in opposite orders, each by more than any stated margin, and it's otherwise too close to tell if one is within that margin. Signs are counted likewise. A percentage is null where the mean size is within the margin. Agreement between methods doesn't show that they're right.", "quantities": [{"quantity": "the reaction's energy, in eV", "methods_and_checks": ["Plane-wave PAW DFT. rev-vdW-DF2 made the structures and vibrations, from starts that learned potentials proposed, and r²SCAN+rVV10, optB88-vdW and RPBE are single points on those structures. optB88-vdW is close kin to rev-vdW-DF2, so their agreement shows little, and RPBE has no dispersion, so it binds large fragments too weakly. A star marks what is adsorbed. Each fragment is alone in its cell on a clean face, where a film that grows is crowded and rough. Energies are electronic, with no zero-point energy unless they say so. Against 9 binding energies of H, O and small molecules on Ru, Rh and Ir, derived from measurements, the mean absolute error was 0.33 eV (29% of the mean size) in rev-vdW-DF2, 0.49 (43%) in r²SCAN+rVV10, 0.33 (29%) in optB88-vdW and 0.29 (25%) in RPBE. In rev-vdW-DF2, all of them were too strong. RPBE's error is mostly that of NH₃ and two alkanes, which it binds too weakly or not at all. In rev-vdW-DF2, 7 differences between them of over 0.2 eV (0.61 on average) were 25% off, and 100% had the right sign. So rev-vdW-DF2 missed our pass mark (0.2 eV and 25%, with differences under 50% off and 85% right in sign). Trends between faces are barely tested. No measured case had a halogen, a precursor or a large ligand, or was on Mo or a compound."], "members": [{"member": "Al₃Ti(110)", "rev-vdW-DF2": 0.13, "r²SCAN+rVV10": 0.09, "optB88-vdW": 0.17, "RPBE": 0.52}, {"member": "CoAl(110)", "rev-vdW-DF2": -0.18, "r²SCAN+rVV10": -0.2, "optB88-vdW": -0.15, "RPBE": -0.16}, {"member": "Cu(111)", "rev-vdW-DF2": 0.68, "r²SCAN+rVV10": 0.47, "optB88-vdW": 0.8, "RPBE": 0.81}, {"member": "D0₂₃-ZrAl₃(110)", "rev-vdW-DF2": 0.06, "r²SCAN+rVV10": -0.05, "optB88-vdW": 0.1, "RPBE": 0.0}, {"member": "Ir(111)", "rev-vdW-DF2": -0.24, "r²SCAN+rVV10": -0.3, "optB88-vdW": -0.14, "RPBE": -0.15}, {"member": "Mo(110)", "rev-vdW-DF2": -0.4, "r²SCAN+rVV10": -0.45, "optB88-vdW": -0.37, "RPBE": -0.37}, {"member": "Mo₅Si₃(110)", "rev-vdW-DF2": 0.17, "r²SCAN+rVV10": 0.17, "optB88-vdW": 0.21, "RPBE": 0.33}, {"member": "Ni(111)", "rev-vdW-DF2": -0.02, "r²SCAN+rVV10": 0.01, "optB88-vdW": 0.04, "RPBE": 0.02}, {"member": "Rh(111)", "rev-vdW-DF2": -0.15, "r²SCAN+rVV10": -0.21, "optB88-vdW": -0.06, "RPBE": -0.12}, {"member": "Ru(0001)", "rev-vdW-DF2": -0.37, "r²SCAN+rVV10": -0.4, "optB88-vdW": -0.31, "RPBE": -0.33}, {"member": "Ru(10-11)", "rev-vdW-DF2": -0.4, "r²SCAN+rVV10": -0.48, "optB88-vdW": -0.33, "RPBE": -0.34}, {"member": "Ru(10-15)", "rev-vdW-DF2": -0.08, "r²SCAN+rVV10": -0.13, "optB88-vdW": 0.02, "RPBE": -0.06}, {"member": "RuAl(110)", "rev-vdW-DF2": -0.14, "r²SCAN+rVV10": -0.24, "optB88-vdW": -0.09, "RPBE": -0.09}, {"member": "TaSi₂(10-12)", "rev-vdW-DF2": -0.16, "r²SCAN+rVV10": -0.19, "optB88-vdW": -0.16, "RPBE": -0.18}, {"member": "W(110)", "rev-vdW-DF2": -0.49, "r²SCAN+rVV10": -0.59, "optB88-vdW": -0.45, "RPBE": -0.48}, {"member": "hexagonal MoSi₂(10-11)", "rev-vdW-DF2": 0.21, "r²SCAN+rVV10": 0.18, "optB88-vdW": 0.2, "RPBE": 0.43}, {"member": "tetragonal MoSi₂(110)", "rev-vdW-DF2": 0.2, "r²SCAN+rVV10": 0.28, "optB88-vdW": 0.18, "RPBE": 0.23}, {"member": "β-Mo₂N(001)", "rev-vdW-DF2": -0.05, "r²SCAN+rVV10": 0.04, "optB88-vdW": 0.09, "RPBE": 0.09}, {"member": "γ-TiAl(110)", "rev-vdW-DF2": -0.33, "r²SCAN+rVV10": -0.35, "optB88-vdW": -0.23, "RPBE": 0.22}], "agreement": {"margin": 0.05, "all methods but RPBE": {"on_each_member's_sign": {"agree": 15, "disagree": 0, "too_close_to_tell": 4}, "on_each_pair's_order": {"agree": 145, "disagree": 2, "too_close_to_tell": 24}}, "all methods": {"on_each_member's_sign": {"agree": 14, "disagree": 1, "too_close_to_tell": 4}, "on_each_pair's_order": {"agree": 134, "disagree": 16, "too_close_to_tell": 21}}, "r²SCAN+rVV10 against rev-vdW-DF2": {"on_each_member's_sign": {"agree": 16, "disagree": 0, "too_close_to_tell": 3}, "on_each_pair's_order": {"agree": 151, "disagree": 2, "too_close_to_tell": 18}, "mean_difference": -0.0416, "mean_absolute_difference_as_percent_of_the_mean_size": 26.7, "mean_absolute_difference_in_changes_between_members_as_percent_of_their_mean_size": 23.4}, "optB88-vdW against rev-vdW-DF2": {"on_each_member's_sign": {"agree": 16, "disagree": 0, "too_close_to_tell": 3}, "on_each_pair's_order": {"agree": 148, "disagree": 0, "too_close_to_tell": 23}, "mean_difference": 0.0568, "mean_absolute_difference_as_percent_of_the_mean_size": 25.6, "mean_absolute_difference_in_changes_between_members_as_percent_of_their_mean_size": 15.9}, "RPBE against rev-vdW-DF2": {"on_each_member's_sign": {"agree": 15, "disagree": 1, "too_close_to_tell": 3}, "on_each_pair's_order": {"agree": 137, "disagree": 12, "too_close_to_tell": 22}, "mean_difference": 0.102, "mean_absolute_difference_as_percent_of_the_mean_size": 46.9, "mean_absolute_difference_in_changes_between_members_as_percent_of_their_mean_size": 45.5}}}, {"quantity": "the barrier, as the rise from the reactants to the highest of them, the top and the products, in eV", "methods_and_checks": ["Plane-wave PAW DFT. rev-vdW-DF2 made the structures and vibrations, from starts that learned potentials proposed, and r²SCAN+rVV10, optB88-vdW and RPBE are single points on those structures. optB88-vdW is close kin to rev-vdW-DF2, so their agreement shows little, and RPBE has no dispersion, so it binds large fragments too weakly. A star marks what is adsorbed. Each fragment is alone in its cell on a clean face, where a film that grows is crowded and rough. Energies are electronic, with no zero-point energy unless they say so. Against 15 barriers of small molecules on Ru, Rh, Ir and NiAl, derived from measurements (three are those of functionals that match molecular beams, one of them RPBE), the mean absolute error was 0.41 eV (46% of the mean size) in rev-vdW-DF2, 0.50 (55%) in r²SCAN+rVV10, 0.35 (39%) in optB88-vdW and 0.16 (18%) in RPBE. On average rev-vdW-DF2 put the 7 from the gas 0.56 eV (77%) too low, the 5 splittings on the surface 0.29 eV (31%) too low and the 3 recombinations 0.28 eV (22%) too high. In rev-vdW-DF2, 29 differences between them of over 0.2 eV (0.87 on average) were 58% off, and 86% had the right sign. So rev-vdW-DF2 missed our pass mark (0.2 eV and 25%, with differences under 50% off and 85% right in sign). RPBE met it. Trends between faces are barely tested. No measured case had a halogen, a precursor or a large ligand, or was on Mo or a silicide."], "members": [{"member": "Al₃Ti(110)", "note": "The top moves an atom of the slab by 1.04 Å, so it doesn't simply lie on the face as that was cut.", "rev-vdW-DF2": 1.09, "r²SCAN+rVV10": 1.23, "optB88-vdW": 1.14, "RPBE": 1.6}, {"member": "CoAl(110)", "rev-vdW-DF2": 0.34, "r²SCAN+rVV10": 0.34, "optB88-vdW": 0.38, "RPBE": 0.38}, {"member": "Cu(111)", "rev-vdW-DF2": 1.49, "r²SCAN+rVV10": 1.39, "optB88-vdW": 1.64, "RPBE": 1.69}, {"member": "D0₂₃-ZrAl₃(110)", "rev-vdW-DF2": 1.32, "r²SCAN+rVV10": 1.41, "optB88-vdW": 1.39, "RPBE": 1.57}, {"member": "Ir(111)", "rev-vdW-DF2": 0.25, "r²SCAN+rVV10": 0.18, "optB88-vdW": 0.37, "RPBE": 0.34}, {"member": "Mo(110)", "rev-vdW-DF2": 0.51, "r²SCAN+rVV10": 0.54, "optB88-vdW": 0.54, "RPBE": 0.53}, {"member": "Mo₅Si₃(110)", "rev-vdW-DF2": 0.76, "r²SCAN+rVV10": 0.78, "optB88-vdW": 0.83, "RPBE": 0.92}, {"member": "Ni(111)", "rev-vdW-DF2": 0.58, "r²SCAN+rVV10": 0.61, "optB88-vdW": 0.64, "RPBE": 0.65}, {"member": "Rh(111)", "rev-vdW-DF2": 0.4, "r²SCAN+rVV10": 0.39, "optB88-vdW": 0.48, "RPBE": 0.45}, {"member": "Ru(0001)", "rev-vdW-DF2": 0.24, "r²SCAN+rVV10": 0.24, "optB88-vdW": 0.3, "RPBE": 0.28}, {"member": "Ru(10-11)", "rev-vdW-DF2": 0.32, "r²SCAN+rVV10": 0.32, "optB88-vdW": 0.39, "RPBE": 0.38}, {"member": "Ru(10-15)", "rev-vdW-DF2": 0.57, "r²SCAN+rVV10": 0.6, "optB88-vdW": 0.63, "RPBE": 0.6}, {"member": "RuAl(110)", "rev-vdW-DF2": 0.3, "r²SCAN+rVV10": 0.3, "optB88-vdW": 0.35, "RPBE": 0.34}, {"member": "TaSi₂(10-12)", "rev-vdW-DF2": 0.73, "r²SCAN+rVV10": 0.83, "optB88-vdW": 0.76, "RPBE": 0.74}, {"member": "W(110)", "rev-vdW-DF2": 0.44, "r²SCAN+rVV10": 0.46, "optB88-vdW": 0.47, "RPBE": 0.47}, {"member": "hexagonal MoSi₂(10-11)", "rev-vdW-DF2": 0.69, "r²SCAN+rVV10": 0.78, "optB88-vdW": 0.76, "RPBE": 0.98}, {"member": "tetragonal MoSi₂(110)", "rev-vdW-DF2": 0.57, "r²SCAN+rVV10": 0.67, "optB88-vdW": 0.59, "RPBE": 0.61}, {"member": "β-Mo₂N(001)", "rev-vdW-DF2": 0.54, "r²SCAN+rVV10": 0.63, "optB88-vdW": 0.63, "RPBE": 0.66}, {"member": "γ-TiAl(110)", "rev-vdW-DF2": 0.77, "r²SCAN+rVV10": 0.81, "optB88-vdW": 0.92, "RPBE": 1.28}], "agreement": {"margin": 0.05, "all methods but RPBE": {"on_each_member's_sign": {"agree": 19, "disagree": 0}, "on_each_pair's_order": {"agree": 146, "disagree": 1, "too_close_to_tell": 24}}, "all methods": {"on_each_member's_sign": {"agree": 19, "disagree": 0}, "on_each_pair's_order": {"agree": 145, "disagree": 2, "too_close_to_tell": 24}}, "r²SCAN+rVV10 against rev-vdW-DF2": {"on_each_member's_sign": {"agree": 19, "disagree": 0}, "on_each_pair's_order": {"agree": 150, "disagree": 0, "too_close_to_tell": 21}, "mean_difference": 0.0316, "mean_absolute_difference_as_percent_of_the_mean_size": 8.1, "mean_absolute_difference_in_changes_between_members_as_percent_of_their_mean_size": 17.9}, "optB88-vdW against rev-vdW-DF2": {"on_each_member's_sign": {"agree": 19, "disagree": 0}, "on_each_pair's_order": {"agree": 150, "disagree": 0, "too_close_to_tell": 21}, "mean_difference": 0.0684, "mean_absolute_difference_as_percent_of_the_mean_size": 10.9, "mean_absolute_difference_in_changes_between_members_as_percent_of_their_mean_size": 10.8}, "RPBE against rev-vdW-DF2": {"on_each_member's_sign": {"agree": 19, "disagree": 0}, "on_each_pair's_order": {"agree": 150, "disagree": 1, "too_close_to_tell": 20}, "mean_difference": 0.135, "mean_absolute_difference_as_percent_of_the_mean_size": 21.5, "mean_absolute_difference_in_changes_between_members_as_percent_of_their_mean_size": 40.8}}}]}